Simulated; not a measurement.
{"formula": "Ca2ScNi3As4", "space_group": "P-4m2", "property": "Bader charges", "method": {"name": "r²SCAN, with Bader's analysis of the density", "program": "our DFT code", "known_error": "In our tests on over 100 crystals, our DFT code's and VASP's mean charges of an element differed by 0.01 e in the median, and by about 0.3 e at most, in perchlorates, where our DFT code's match a calculation with all the electrons."}, "notes": ["Sites are numbered by element in the order of the structure's list, and are given only where an element's atoms differ by 0.05 e or more.", "A Bader charge is not an oxidation state: in a salt it's usually smaller, and in an alloy it also counts how the atoms share the space.", "Our own script averages the atoms' charges, and gives any maximum of the density on a bond between two like atoms of a non-metal or metalloid to those atoms.", "Electrons between the atoms, as in an electride, count as an atom's unless the density has a maximum there."], "values": {"mean_charges_e": {"Ca": 1.42, "Sc": 1.53, "Ni": -0.22, "As": -0.93}, "charges_of_unlike_sites_e": {"Ni1": -0.33, "Ni2": -0.16, "As1": -0.47, "As2": -0.46, "As3": -1.4}, "mean_basin_volumes_Å3": {"Ca": 13.6, "Sc": 11.3, "Ni": 15.1, "As": 23.4}}, "structure": {"cell": {"a": 4.17, "c": 10.203}, "sites": [["Ca", "2g", 0, 0.5, 0.2717], ["Sc", "1a", 0, 0, 0], ["Ni", "1b", 0.5, 0.5, 0], ["Ni", "2g", 0, 0.5, 0.6099], ["As", "1c", 0.5, 0.5, 0.5], ["As", "1d", 0, 0, 0.5], ["As", "2g", 0, 0.5, 0.8464]], "relaxed_in": "r²SCAN", "starting_structure": "a calculated one from the Alexandria database"}, "ground_state": {"method": "r²SCAN", "program": "our DFT code", "energy_above_hull_meV_per_atom": 98, "magnetic_order": "none"}, "run_times": {"this_property": ["Our DFT code, r²SCAN single point with Bader charges (10 atoms, 486 k-points): 51 s on 4 vCPUs (AMD EPYC)."]}}